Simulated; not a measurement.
{"formula": "Sr2Au4InSn3", "space_group": "P-4m2", "property": "Bader charges", "method": {"name": "r²SCAN, with Bader's analysis of the density", "program": "our DFT code", "known_error": "In our tests on over 100 crystals, our DFT code's and VASP's mean charges of an element differed by 0.01 e in the median, and by about 0.3 e at most, in perchlorates, where our DFT code's match a calculation with all the electrons."}, "notes": ["Sites are numbered by element in the order of the structure's list, and are given only where an element's atoms differ by 0.05 e or more.", "A Bader charge is not an oxidation state: in a salt it's usually smaller, and in an alloy it also counts how the atoms share the space.", "Our own script averages the atoms' charges, and gives any maximum of the density on a bond between two like atoms of a non-metal or metalloid to those atoms.", "Electrons between the atoms, as in an electride, count as an atom's unless the density has a maximum there.", "The values leave out spin–orbit coupling."], "structure": {"cell": {"a": 4.693, "c": 11.348}, "sites": [["Sr", "2g", 0, 0.5, 0.2395], ["Au", "1a", 0, 0, 0], ["Au", "1b", 0.5, 0.5, 0], ["Au", "2g", 0, 0.5, 0.6351], ["In", "1c", 0.5, 0.5, 0.5], ["Sn", "1d", 0, 0, 0.5], ["Sn", "2g", 0, 0.5, 0.8715]], "relaxed_in": "r²SCAN", "starting_structure": "a calculated one from the Alexandria database"}, "values": {"mean_charges_e": {"Sr": 1.45, "Au": -1.04, "In": 0.4, "Sn": 0.29}, "charges_of_unlike_sites_e": {"Au1": -0.88, "Au2": -0.88, "Au3": -1.21}, "mean_basin_volumes_Å3": {"Sr": 20.4, "Au": 28.4, "In": 22.7, "Sn": 24.3}}, "ground_state": {"method": "r²SCAN", "program": "our DFT code", "energy_above_hull_meV_per_atom": 0, "magnetic_order": "none"}, "run_times": {"this_property": ["Our DFT code, r²SCAN single point with Bader charges (10 atoms, 384 k-points): 44 s on 4 vCPUs (AMD EPYC)."]}}